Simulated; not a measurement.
{"formula": "CaZrO3", "space_group": "Pnma", "property": "the elastic constants, and the bulk, shear and Young's moduli, in HSE06", "method": {"name": "small strains in HSE06, starting from the crystal as relaxed in HSE06", "program": "dft", "run_in": "HSE06", "as_run": ["The DFT code strained the relaxed crystal in HSE06. Its stresses are corrected for a coarse k-mesh by runs of r²SCAN."], "in_general": "The crystal is relaxed in HSE06, with D3 dispersion if its ground state is in HSE06+D3 or has layers, chains or molecules, and strained slightly along each independent direction, in its magnetic order. Each cell's atoms are relaxed on a coarse k-mesh, and r²SCAN's change of stress on a fine one corrects for that, except in magnetic, correlated or nearly gapless insulators. The moduli are Hill's means at 0 K. The DFT code relaxes the crystal and each strained cell's atoms, and gives the stresses. Our own scripts combine them and fit the constants."}, "notes": ["The DFT code strained the relaxed crystal in HSE06. Its stresses are corrected for a coarse k-mesh by runs of r²SCAN."], "values": {"bulk_modulus_in_HSE06_in_GPa": 164, "shear_modulus_in_HSE06_in_GPa": 96, "Young's_modulus_in_HSE06_in_GPa": 240}, "structure": {"cell": {"a": 5.757, "b": 8.004, "c": 5.576}, "sites": [["Ca", "4c", 0.0498, 0.25, 0.4868], ["Zr", "4a", 0, 0, 0], ["O", "4c", 0.4593, 0.25, 0.6057], ["O", "8d", 0.2011, 0.5561, 0.6987]], "relaxed_in": "HSE06", "starting_structure": "a measured one from the Crystallography Open Database"}, "notes_on_the_results": {"notes": ["Elastic constants in GPa (atoms relaxed under strains of about 1%, x along a and y in the plane of a and b): C₁₁ = 312, C₁₂ = 90.7, C₁₃ = 117, C₂₂ = 297, C₂₃ = 90.1, C₃₃ = 275, C₄₄ = 86.8, C₅₅ = 100, C₆₆ = 97.4.", "A polycrystal, by Hill's mean: bulk modulus 164 GPa, shear modulus 95.6 GPa, Young's modulus 240 GPa, Poisson's ratio 0.26.", "Held at HSE06's lattice and not its own, and with its atoms relaxed, r²SCAN gives a bulk modulus of 166 GPa and a shear modulus of 94.1 GPa."]}, "run_times": {"this_calculation": ["r²SCAN relaxation in a fixed cell for the elastic constants, 6 runs (20 atoms, 72 k-points): from 24 s (4 steps) to 2.0 min (5 steps) on 4 vCPUs, summing to 4.6 min.", "r²SCAN relaxation in a fixed cell for the elastic constants (20 atoms, 72 k-points, 4 steps): 8 s on 16 vCPUs (Intel Xeon 6975P-C).", "HSE06 relaxation in a fixed cell for the elastic constants, 6 runs (20 atoms, 18 k-points): from 10 s (2 steps) to 16 s (3 steps) on 16 vCPUs (AMD EPYC), summing to 82 s.", "r²SCAN single point for the elastic constants, 12 runs (20 atoms): from 5 s (18 k-points) to 38 s (72 k-points) on 4 vCPUs, summing to 2.9 min.", "Together these used 54 vCPU-minutes."]}}